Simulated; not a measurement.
{"material": "Mo₀.₅W₀.₅Te₂ on HfS₂", "family": "stacked monolayers of transition-metal dichalcogenides", "design": {"first": "HfS2", "second": "Mo0.5W0.5Te2"}, "what": "The band offsets of one monolayer on another. The barrier for an electron is the second sheet's conduction edge less the first's, and for a hole the first's valence edge less the second's. Where a sheet's two faces are of different elements, the one named last faces the other sheet. A polar sheet's free structure may be given either way up. No sheet's stability was tested. Structures are Cartesian, in Å.", "method": "Each free sheet is relaxed in r²SCAN+rVV10 within its structure type, after a rough relaxation in PBEsol. Its band edges against the vacuum are HSE06's, with r²SCAN's shift by spin–orbit coupling. A slightly strained common cell, relaxed in r²SCAN+rVV10, adds the dipole that joining makes. It stands for a twisted or incommensurate stack, on which the spacing and binding depend. The sheets' mixing of states and screening of each other are left out, as are excitons, and an alloy is one ordered cell. All is in VASP, without spin polarisation.", "check_against_measurements": {"summary": "Five measured barriers for electrons, all between dichalcogenides of Mo, W or Pt, were missed by 0.07 eV on average, and the difference between two that share a sheet by 0.13 eV, against 0.29 for predicting no change. Three are differences of excitons' energies that neglect their binding, so are probably too small (Baranowski 2017, Catanzaro 2023, Zhao 2024), one is converted from a valence offset (Li 2021, with Goryca 2019's gaps), and the only one from tunnelling spectra was missed by 0.26 eV (Zhang 2025). No polar sheet, no sheet of Zr, Hf or Pd, and no gap or binding energy was checked.", "properties": {"barrier for electrons": {"bar": "missed, with only five measured junctions and four independent changes, where it asks for six of each (their error in a change was 0.13 eV, against 0.29 for predicting none)", "least_change_taken_as_resolved": "0.3 eV"}}, "failed": {"barrier for holes": "an error in a change of 1.12 eV, against a bar of 0.35 and 1.07 for predicting no change, mostly through three doubtful measurements among nine"}}, "caution": "Some of these results are doubtful; see the notes after them.", "first": {"name": "HfS2", "formula": "HfS2", "structure_type": "octahedra, like CdI₂", "edges_against_the_facing_vacuum_eV": {"r2SCAN": {"valence": -6.692, "conduction": -5.065}, "HSE06": {"valence": -6.999, "conduction": -4.911}, "HSE06_with_spin_orbit_shift": {"valence": -6.925, "conduction": -4.918}}, "edges_in_this_cell's_zone": ["Γ", "M"], "gap_eV": 2.007, "least_direct_gap_eV": 2.883, "vacuum_rise_from_far_to_facing_side_eV": 0.0, "before_relaxing": {"symbols": ["S", "Hf", "S"], "cell": [[3.6465, 0.0, 0.0], [-1.82325, 3.157962, 0.0], [0.0, 0.0, 16.877623]], "positions": [[-0.0, 2.105308, 7.0], [0.0, 0.0, 8.438812], [1.82325, 1.052654, 9.877623]]}, "relaxed": {"symbols": ["S", "Hf", "S"], "cell": [[3.628752, 0.0, 0.0], [-1.814376, 3.142591, 0.0], [0.0, 0.0, 16.875097]], "positions": [[-0.0, 2.095061, 7.0], [-0.0, 0.0, 8.437548], [1.814376, 1.04753, 9.875097]]}}, "second": {"name": "Mo0.5W0.5Te2", "formula": "MoWTe4", "structure_type": "trigonal prisms, with the metals ordered in a 2×2 cell", "edges_against_the_facing_vacuum_eV": {"r2SCAN": {"valence": -4.936, "conduction": -3.776}, "HSE06": {"valence": -5.115, "conduction": -3.632}, "HSE06_with_spin_orbit_shift": {"valence": -4.917, "conduction": -3.631}}, "edges_in_this_cell's_zone": ["K", "K"], "gap_eV": 1.286, "least_direct_gap_eV": 1.286, "vacuum_rise_from_far_to_facing_side_eV": 0.0, "before_relaxing": {"symbols": ["Te", "Mo", "Te", "Te", "Mo", "Te", "Te", "W", "Te", "Te", "W", "Te"], "cell": [[7.1788, 0.0, 0.0], [-3.5894, 6.217023, 0.0], [0.0, 0.0, 17.58497]], "positions": [[0.0, 2.072341, 7.0], [0.0, 0.0, 8.792485], [0.0, 2.072341, 10.58497], [-1.7947, 5.180853, 7.0], [-1.7947, 3.108512, 8.792485], [-1.7947, 5.180853, 10.58497], [3.5894, 2.072341, 7.0], [3.5894, 0.0, 8.792485], [3.5894, 2.072341, 10.58497], [1.7947, 5.180853, 7.0], [1.7947, 3.108512, 8.792485], [1.7947, 5.180853, 10.58497]]}, "relaxed": {"symbols": ["Te", "Mo", "Te", "Te", "Mo", "Te", "Te", "W", "Te", "Te", "W", "Te"], "cell": [[7.086138, -5.8e-05, 0.0], [-3.543119, 6.136863, 0.0], [0.0, 0.0, 17.595592]], "positions": [[-0.000896, 2.045103, 7.0], [0.002971, 0.001715, 8.797796], [-0.000896, 2.045103, 10.595592], [-1.772456, 5.113535, 7.0], [-1.768588, 3.070147, 8.797796], [-1.772456, 5.113535, 10.595592], [3.544124, 2.046201, 7.002349], [-0.003405, 6.134897, 8.797796], [3.544124, 2.046201, 10.593243], [1.772564, 5.114632, 7.002349], [1.768154, 3.066465, 8.797796], [1.772564, 5.114632, 10.593243]]}}, "alignment": "type II, with electrons in HfS₂ and holes in Mo₀.₅W₀.₅Te₂, 0.16 eV apart", "barriers_from_first_into_second_eV": {"electron": 1.126, "hole": -1.847}, "stack": {"principal_strains": [[-0.0028, -0.0028], [0.0029, 0.0029]], "spacing_A": 3.6, "rigid_binding_meV_per_A2": 15.76, "rise_of_second_sheet_by_the_dipole_eV": -0.161, "before_relaxing": {"symbols": ["S", "Hf", "S", "S", "Hf", "S", "S", "Hf", "S", "S", "Hf", "S", "S", "Hf", "S", "S", "Hf", "S", "S", "Hf", "S", "S", "Hf", "S", "S", "Hf", "S", "S", "Hf", "S", "S", "Hf", "S", "S", "Hf", "S", "S", "Hf", "S", "S", "Hf", "S", "S", "Hf", "S", "S", "Hf", "S", "S", "Hf", "S", "S", "Hf", "S", "S", "Hf", "S", "S", "Hf", "S", "S", "Hf", "S", "S", "Hf", "S", "S", "Hf", "S", "S", "Hf", "S", "S", "Hf", "S", "S", "Hf", "S", "S", "Hf", "S", "Te", "Mo", "Te", "Te", "Mo", "Te", "Te", "W", "Te", "Te", "W", "Te", "Te", "Mo", "Te", "Te", "Mo", "Te", "Te", "W", "Te", "Te", "W", "Te", "Te", "Mo", "Te", "Te", "Mo", "Te", "Te", "W", "Te", "Te", "W", "Te", "Te", "Mo", "Te", "Te", "Mo", "Te", "Te", "W", "Te", "Te", "W", "Te", "Te", "Mo", "Te", "Te", "Mo", "Te", "Te", "W", "Te", "Te", "W", "Te", "Te", "Mo", "Te", "Te", "Mo", "Te", "Te", "W", "Te", "Te", "W", "Te", "Te", "Mo", "Te", "Te", "Mo", "Te", "Te", "W", "Te", "Te", "W", "Te"], "cell": [[18.801892, 0.0, 0.0], [-9.400888, 16.283059, 0.0], [0.0, 0.0, 23.962689]], "positions": [[-4.178147, 14.47383, 7.0], [-6.267246, 14.47383, 8.437548], [-5.222703, 12.664601, 9.875097], [-4.17816, 10.855373, 7.0], [-6.267259, 10.855373, 8.437548], [-5.222716, 9.046144, 9.875097], [-1.044505, 12.664601, 7.0], [-3.133604, 12.664601, 8.437548], [-2.089061, 10.855373, 9.875097], [2.08915, 14.47383, 7.0], [5.1e-05, 14.47383, 8.437548], [1.044594, 12.664601, 9.875097], [-1.044517, 9.046144, 7.0], [-3.133617, 9.046144, 8.437548], [-2.089074, 7.236915, 9.875097], [2.089138, 10.855373, 7.0], [3.8e-05, 10.855373, 8.437548], [1.044581, 9.046144, 9.875097], [5.222793, 12.664601, 7.0], [3.133693, 12.664601, 8.437548], [4.178236, 10.855373, 9.875097], [8.356448, 14.47383, 7.0], [6.267348, 14.47383, 8.437548], [7.311891, 12.664601, 9.875097], [-1.04453, 5.427686, 7.0], [-3.133629, 5.427686, 8.437548], [-2.089087, 3.618458, 9.875097], [2.089125, 7.236915, 7.0], [2.6e-05, 7.236915, 8.437548], [1.044568, 5.427686, 9.875097], [5.22278, 9.046144, 7.0], [3.133681, 9.046144, 8.437548], [4.178223, 7.236915, 9.875097], [8.356435, 10.855373, 7.0], [6.267336, 10.855373, 8.437548], [7.311878, 9.046144, 9.875097], [-7.311802, 12.664601, 7.0], [9.400991, 12.664601, 8.437548], [10.445533, 10.855373, 9.875097], [2.089112, 3.618458, 7.0], [1.3e-05, 3.618458, 8.437548], [1.044556, 1.809229, 9.875097], [5.222767, 5.427686, 7.0], [3.133668, 5.427686, 8.437548], [4.178211, 3.618458, 9.875097], [8.356422, 7.236915, 7.0], [6.267323, 7.236915, 8.437548], [7.311866, 5.427686, 9.875097], [11.490077, 9.046144, 7.0], [9.400978, 9.046144, 8.437548], [10.445521, 7.236915, 9.875097], [2.089099, 0.0, 7.0], [0.0, 0.0, 8.437548], [-8.356346, 14.47383, 9.875097], [5.222754, 1.809229, 7.0], [3.133655, 1.809229, 8.437548], [4.178198, -0.0, 9.875097], [8.356409, 3.618458, 7.0], [6.26731, 3.618458, 8.437548], [7.311853, 1.809229, 9.875097], [11.490064, 5.427686, 7.0], [9.400965, 5.427686, 8.437548], [10.445508, 3.618458, 9.875097], [-4.178172, 7.236915, 7.0], [12.53462, 7.236915, 8.437548], [13.579163, 5.427686, 9.875097], [8.356397, 0.0, 7.0], [6.267297, 0.0, 8.437548], [-2.089048, 14.47383, 9.875097], [11.490052, 1.809229, 7.0], [9.400952, 1.809229, 8.437548], [10.445495, -0.0, 9.875097], [14.623707, 3.618458, 7.0], [12.534607, 3.618458, 8.437548], [13.57915, 1.809229, 9.875097], [14.623694, 0.0, 7.0], [12.534594, 0.0, 8.437548], [4.178249, 14.47383, 9.875097], [-1.044543, 1.809229, 7.0], [15.66825, 1.809229, 8.437548], [16.712792, -0.0, 9.875097], [12.397942, 3.271343, 16.962689], [13.736561, 4.822953, 15.164893], [12.397942, 3.271343, 13.367097], [2.325545, 16.065174, 16.962689], [13.065052, 1.333726, 15.164893], [2.325545, 16.065174, 13.367097], [9.709746, 5.597921, 16.96034], [0.313873, 16.452325, 15.164893], [9.709746, 5.597921, 13.369446], [9.038239, 2.108694, 16.96034], [10.38627, 3.658493, 15.164893], [9.038239, 2.108694, 13.369446], [7.025989, 7.923646, 16.962689], [8.364608, 9.475255, 15.164893], [7.025989, 7.923646, 13.367097], [6.354481, 4.434418, 16.962689], [7.693099, 5.986029, 15.164893], [6.354481, 4.434418, 13.367097], [4.337794, 10.250223, 16.96034], [4.342808, 4.821568, 15.164893], [4.337794, 10.250223, 13.369446], [3.666286, 6.760997, 16.96034], [5.014317, 8.310795, 15.164893], [3.666286, 6.760997, 13.369446], [5.682972, 0.945192, 16.962689], [7.021591, 2.496802, 15.164893], [5.682972, 0.945192, 13.367097], [-4.389425, 13.739023, 16.962689], [-3.050806, 15.290634, 15.164893], [-4.389425, 13.739023, 13.367097], [2.994777, 3.27177, 16.96034], [-6.401097, 14.126173, 15.164893], [2.994777, 3.27177, 13.369446], [-7.077619, 16.065602, 16.96034], [3.671301, 1.332341, 15.164893], [-7.077619, 16.065602, 13.369446], [1.654036, 12.575948, 16.962689], [2.992656, 14.127558, 15.164893], [1.654036, 12.575948, 13.367097], [0.982528, 9.086721, 16.962689], [2.321146, 10.638331, 15.164893], [0.982528, 9.086721, 13.367097], [-1.034159, 14.902526, 16.96034], [-1.029144, 9.473871, 15.164893], [-1.034159, 14.902526, 13.369446], [-1.705667, 11.413299, 16.96034], [-0.357635, 12.963098, 15.164893], [-1.705667, 11.413299, 13.369446], [0.31102, 5.597494, 16.962689], [1.649639, 7.149104, 15.164893], [0.31102, 5.597494, 13.367097], [-0.360489, 2.108267, 16.962689], [0.978129, 3.659877, 15.164893], [-0.360489, 2.108267, 13.367097], [-2.377176, 7.924072, 16.96034], [16.429731, 2.495417, 15.164893], [-2.377176, 7.924072, 13.369446], [15.753208, 4.434845, 16.96034], [-1.700652, 5.984644, 15.164893], [15.753208, 4.434845, 13.369446], [8.369006, 14.902099, 16.962689], [19.108513, 0.17065, 15.164893], [8.369006, 14.902099, 13.367097], [7.697498, 11.412872, 16.962689], [9.036116, 12.964482, 15.164893], [7.697498, 11.412872, 13.367097], [15.081699, 0.945618, 16.96034], [5.685825, 11.800022, 15.164893], [15.081699, 0.945618, 13.369446], [5.009303, 13.73945, 16.96034], [6.357334, 15.289249, 15.164893], [5.009303, 13.73945, 13.369446], [-5.060933, 10.249797, 16.962689], [-3.722314, 11.801407, 15.164893], [-5.060933, 10.249797, 13.367097], [13.06945, 6.760569, 16.962689], [14.408069, 8.31218, 15.164893], [13.06945, 6.760569, 13.367097], [11.052763, 12.576375, 16.96034], [11.057778, 7.14772, 15.164893], [11.052763, 12.576375, 13.369446], [10.381256, 9.087148, 16.96034], [11.729287, 10.636947, 15.164893], [10.381256, 9.087148, 13.369446]]}, "relaxed": {"symbols": ["S", "Hf", "S", "S", "Hf", "S", "S", "Hf", "S", "S", "Hf", "S", "S", "Hf", "S", "S", "Hf", "S", "S", "Hf", "S", "S", "Hf", "S", "S", "Hf", "S", "S", "Hf", "S", "S", "Hf", "S", "S", "Hf", "S", "S", "Hf", "S", "S", "Hf", "S", "S", "Hf", "S", "S", "Hf", "S", "S", "Hf", "S", "S", "Hf", "S", "S", "Hf", "S", "S", "Hf", "S", "S", "Hf", "S", "S", "Hf", "S", "S", "Hf", "S", "S", "Hf", "S", "S", "Hf", "S", "S", "Hf", "S", "S", "Hf", "S", "Te", "Mo", "Te", "Te", "Mo", "Te", "Te", "W", "Te", "Te", "W", "Te", "Te", "Mo", "Te", "Te", "Mo", "Te", "Te", "W", "Te", "Te", "W", "Te", "Te", "Mo", "Te", "Te", "Mo", "Te", "Te", "W", "Te", "Te", "W", "Te", "Te", "Mo", "Te", "Te", "Mo", "Te", "Te", "W", "Te", "Te", "W", "Te", "Te", "Mo", "Te", "Te", "Mo", "Te", "Te", "W", "Te", "Te", "W", "Te", "Te", "Mo", "Te", "Te", "Mo", "Te", "Te", "W", "Te", "Te", "W", "Te", "Te", "Mo", "Te", "Te", "Mo", "Te", "Te", "W", "Te", "Te", "W", "Te"], "cell": [[18.801892, 0.0, 0.0], [-9.400888, 16.283059, 0.0], [0.0, 0.0, 24.075323]], "positions": [[-4.179043, 14.473909, 7.001488], [-6.267397, 14.473807, 8.443144], [-5.224616, 12.661648, 9.886799], [-4.178767, 10.854392, 7.00022], [12.534682, 10.855852, 8.442369], [13.579121, 9.043077, 9.884734], [-1.045916, 12.663845, 7.000991], [-3.133161, 12.664551, 8.441917], [-2.09062, 10.852323, 9.881756], [2.087873, 14.474491, 7.000299], [0.000811, 14.473324, 8.441747], [1.040484, 12.664419, 9.880747], [-1.04429, 9.045698, 7.000899], [-3.133536, 9.04702, 8.441337], [-2.087523, 7.23388, 9.880875], [2.088339, 10.856503, 7.000824], [0.000454, 10.855429, 8.440986], [1.044777, 9.046504, 9.87729], [5.222939, 12.665748, 7.00132], [3.133856, 12.664109, 8.441222], [4.177114, 10.858479, 9.879783], [8.357012, 14.475033, 7.000888], [6.26793, 14.473711, 8.442582], [7.311277, 12.668106, 9.886029], [-1.044237, 5.426364, 7.001414], [-3.133703, 5.42863, 8.442025], [16.715679, 3.61596, 9.885459], [2.090116, 7.2372, 7.000059], [2.5e-05, 7.237578, 8.440861], [1.048973, 5.427006, 9.880922], [5.223793, 9.047141, 7.0], [3.133209, 9.045797, 8.440637], [4.180858, 7.239682, 9.880137], [8.356467, 10.856459, 7.001508], [6.267123, 10.854847, 8.441938], [7.31238, 9.049183, 9.885087], [11.489165, 12.665475, 7.000732], [9.401003, 12.664758, 8.443045], [10.445816, 10.855787, 9.88818], [2.08994, 3.616855, 7.000449], [-5e-05, 3.618598, 8.442145], [1.046664, 1.807698, 9.887734], [5.224272, 5.428172, 7.000371], [3.132994, 5.427511, 8.44119], [4.180774, 3.620229, 9.885574], [8.357759, 7.237163, 7.001314], [6.26669, 7.236524, 8.44178], [7.314101, 5.429988, 9.887712], [11.489992, 9.045428, 7.000508], [9.400621, 9.046043, 8.442653], [10.446389, 7.236828, 9.889435], [2.088501, -0.000312, 7.00093], [5.1e-05, -1.1e-05, 8.443339], [10.44492, 14.474758, 9.88977], [5.223106, 1.808635, 7.00153], [3.133085, 1.808945, 8.442784], [4.177253, -0.000898, 9.887881], [8.35652, 3.619431, 7.001451], [6.266948, 3.618255, 8.442455], [7.3116, 1.809656, 9.88797], [11.489535, 5.426958, 7.001487], [9.400553, 5.427589, 8.442957], [10.444813, 3.618793, 9.890102], [-4.178483, 7.235617, 7.000149], [12.534437, 7.237687, 8.442427], [13.580147, 5.425464, 9.887216], [8.355334, 0.000413, 7.000275], [6.267589, -0.000381, 8.44269], [-2.091772, 14.47252, 9.884854], [11.489173, 1.809645, 7.000648], [9.40123, 1.808837, 8.442627], [10.442249, 0.000339, 9.885419], [14.623963, 3.617881, 7.001601], [12.534624, 3.618753, 8.442686], [13.577848, 1.808207, 9.887867], [14.624595, 0.000439, 7.000828], [12.535184, -0.000299, 8.441966], [4.175116, 14.476504, 9.884422], [-1.04359, 1.808022, 7.000927], [15.66877, 1.809239, 8.442756], [16.713895, 0.00058, 9.888864], [12.398072, 3.271215, 17.07455], [13.735089, 4.823576, 15.279696], [12.397966, 3.272389, 13.480852], [2.325676, 16.065115, 17.074693], [13.064741, 1.334272, 15.279442], [2.328809, 16.065386, 13.483415], [9.70954, 5.597897, 17.071788], [9.716365, 0.169575, 15.280052], [9.70919, 5.596954, 13.483755], [9.037944, 2.108713, 17.071812], [10.387014, 3.658257, 15.279465], [9.039711, 2.10885, 13.48389], [7.026208, 7.92354, 17.074803], [8.364024, 9.474372, 15.279563], [7.025492, 7.919763, 13.484557], [6.354625, 4.434313, 17.074691], [7.692387, 5.985054, 15.279826], [6.35329, 4.432316, 13.482859], [4.337652, 10.25018, 17.072373], [4.342967, 4.820301, 15.280629], [4.338967, 10.246691, 13.492402], [3.666072, 6.760909, 17.072334], [5.014933, 8.309053, 15.281623], [3.663771, 6.758331, 13.491822], [5.68307, 0.945138, 17.074498], [7.02122, 2.496579, 15.279379], [5.683668, 0.945894, 13.481479], [-4.389343, 13.73902, 17.074523], [-3.050773, 15.291343, 15.279478], [-4.3874, 13.741841, 13.482742], [2.9945, 3.271671, 17.07186], [-6.400357, 14.126325, 15.278521], [2.991719, 3.271169, 13.486797], [-7.077885, 16.065552, 17.071509], [3.671785, 1.332003, 15.278884], [-7.078205, 16.066312, 13.483432], [1.654197, 12.575912, 17.07511], [2.993148, 14.127911, 15.280705], [1.657792, 12.575927, 13.489801], [0.982647, 9.086623, 17.075323], [2.321047, 10.63823, 15.282326], [0.982181, 9.087106, 13.492712], [-1.034465, 14.902592, 17.072038], [-1.028988, 9.474329, 15.282346], [-1.030533, 14.904463, 13.487554], [-1.705945, 11.413354, 17.072333], [-0.356028, 12.963704, 15.281484], [-1.703584, 11.41667, 13.491915], [0.311093, 5.597312, 17.075007], [1.648258, 7.148833, 15.282092], [0.307111, 5.5984, 13.488338], [-0.360389, 2.108092, 17.074479], [0.97648, 3.659822, 15.280036], [-0.363251, 2.108731, 13.482313], [-2.377464, 7.924029, 17.072316], [16.429617, 2.495608, 15.279367], [-2.379101, 7.927706, 13.491413], [15.75292, 4.434725, 17.071966], [-1.701511, 5.98488, 15.281288], [15.750227, 4.437195, 13.486689], [8.369176, 14.902009, 17.074317], [0.305719, 0.170698, 15.278404], [8.369477, 14.900951, 13.480955], [7.697732, 11.4128, 17.074575], [9.035686, 12.964189, 15.27854], [7.698839, 11.409687, 13.48323], [15.081454, 0.945536, 17.071761], [5.687111, 11.798848, 15.280644], [15.081716, 0.94576, 13.484364], [5.009139, 13.73942, 17.071995], [6.358336, 15.289066, 15.27915], [5.011951, 13.737222, 13.48772], [-5.060834, 10.249759, 17.074677], [-3.722774, 11.802517, 15.280175], [-5.060394, 10.252988, 13.48397], [13.069587, 6.760435, 17.074663], [-4.395339, 8.313082, 15.280369], [13.068151, 6.7628, 13.482479], [11.052549, 12.576369, 17.071546], [11.05797, 7.147309, 15.279572], [11.053745, 12.576829, 13.483605], [10.381076, 9.087128, 17.071735], [11.729716, 10.636965, 15.279108], [10.381317, 9.086507, 13.484362]]}}, "notes_on_the_results": {"known_limit": "The telluride alloy of Mo and W is in its prismatic form. Grown crystals with over about 8% of W are distorted semimetals instead (Rhodes et al., arXiv:1610.02480).", "warnings": ["Whatever its alignment is said to be, the junction has next to no gap, by HSE06's or r²SCAN's edges or at the k-points of the strained stack. Electrons can then cross between the sheets, which the stack's coarse k-mesh counts badly, so the dipole, the barriers and the type of alignment are unreliable."]}, "run_times": ["r²SCAN+rVV10 relaxation of a free sheet in VASP, on 9×9 k-points (3 atoms): 265 s on 16 vCPUs (Intel Xeon).", "r²SCAN and HSE06 bands of a free sheet in VASP, on 18×18 k-points (3 atoms): 206 s on 16 vCPUs (Intel Xeon).", "r²SCAN bands of a free sheet with spin–orbit coupling in VASP, on 36×36 k-points (3 atoms): 525 s on 16 vCPUs (AMD EPYC).", "r²SCAN+rVV10 relaxation of a free sheet in VASP, on 5×5 k-points (12 atoms): 1,898 s on 16 vCPUs (Intel Xeon).", "r²SCAN and HSE06 bands of a free sheet in VASP, on 6×6 k-points (12 atoms): 557 s on 60 vCPUs (Intel Xeon).", "r²SCAN bands of a free sheet with spin–orbit coupling in VASP, on 6×6 k-points (12 atoms): 683 s on 60 vCPUs (Intel Xeon).", "r²SCAN+rVV10 search for the stack's spacing in VASP, on 2×2 k-points (165 atoms): 13,099 s on 60 vCPUs (AMD EPYC).", "r²SCAN+rVV10 relaxation of the stack in VASP, on 2×2 k-points (165 atoms): 8,913 s on 60 vCPUs (AMD EPYC).", "r²SCAN+rVV10 energy and dipole of the stack in VASP, on 2×2 k-points (165 atoms): 5,689 s on 60 vCPUs (Intel Xeon).", "r²SCAN+rVV10 energy and dipole of the stack's lower sheet in VASP, on 2×2 k-points (81 atoms): 2,319 s on 60 vCPUs (Intel Xeon).", "r²SCAN+rVV10 energy and dipole of the stack's upper sheet in VASP, on 2×2 k-points (84 atoms): 3,642 s on 60 vCPUs (AMD EPYC)."]}